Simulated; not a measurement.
{"formula": "Ga5Bi", "space_group": "Cmmm", "property": "plasma frequency and Fermi velocity", "method": {"name": "r²SCAN", "program": "The DFT code and BoltzTraP2 26.3.1", "known_error": "In our tests on 28 metals, its plasma frequencies missed the measured ones by 13% in the median and were mostly too high, most of all in the magnets Fe and FeSn, at 1.7 and 2.6 times the measured."}, "notes": ["BoltzTraP2 interpolated the bands from 4950 irreducible k-points. The sums over the Fermi surface are at 300 K, without spin–orbit coupling. The plasma frequency is Drude's, unscreened. All electrons are taken to have one mean free path λ, which isn't calculated. Correlations that make electrons heavier are left out."], "caution": "The crystal's structure or ground state is in some doubt; see the notes after the results.", "values": {"plasma_frequency_eV": 8.92, "rms_fermi_velocity_1e5_m_per_s": 12.9, "resistivity_times_mean_free_path_1e-16_ohm_m2": 8.38, "lowest_plasma_frequency_eV": 8.52, "highest_plasma_frequency_eV": 9.24, "resistivity_times_mean_free_path_along_best_axis_1e-16_ohm_m2": 7.76, "resistivity_times_mean_free_path_along_worst_axis_1e-16_ohm_m2": 9.11}, "structure": {"cell": {"a": 5.257, "b": 12.139, "c": 3.952}, "sites": [["Ga", "2a", 0, 0, 0], ["Ga", "4i", 0, 0.3006, 0], ["Ga", "4j", 0, 0.1537, 0.5], ["Bi", "2c", 0.5, 0, 0.5]], "relaxed_in": "r²SCAN", "starting_structure": "a calculated one from the Alexandria database"}, "ground_state": {"method": "r²SCAN", "program": "dft", "energy_above_hull_meV_per_atom": 195, "magnetic_order": "none"}, "notes_on_the_results": {"notes": ["The plasma frequency is 9.24 eV along a, 8.99 along c and 8.52 along b, with a root mean square of 8.92. On their own k-mesh, these sums have 0.38 states per eV and atom at the Fermi level.", "The resistivity times λ is 7.76 × 10⁻¹⁶ Ω m² along a, 8.36 along c and 9.11 along b, with a harmonic mean of 8.38.", "The remaining notes are on the crystal's structure and ground state.", "The crystal's relaxation moved far from the starting structure."]}, "run_times": {"this_property": ["r²SCAN single point with band energies (6 atoms, 384 k-points, bands at 112 k-points): 12 s on 4 vCPUs (AMD EPYC).", "r²SCAN single point with band energies, 9 runs (6 atoms, 384 k-points): from 8 s (bands at 320 k-points) to 31 s (bands at 2,475 k-points) on 16 vCPUs (AMD EPYC), summing to 2.2 min.", "BoltzTraP2, band interpolation and Boltzmann transport, 4 runs (6 atoms): from 17 s (7 bands, 112 irreducible k-points) to 39 s (8 bands, 1,836 irreducible k-points) on 4 vCPUs (AMD EPYC), summing to 93 s.", "BoltzTraP2, band interpolation and Boltzmann transport (6 atoms, 8 bands, 4,950 irreducible k-points): 99 s on 32 vCPUs (AMD EPYC).", "Together these used 94 vCPU-minutes."]}}